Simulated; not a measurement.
{"formula": "InP", "space_group": "F-43m", "property": "the electronic and static permittivities, Born charges and optical vibrations at Γ", "method": {"name": "the dielectric response, starting from the crystal as relaxed in B3LYP", "program": "our DFT code", "run_in": "B3LYP", "by_quantity": ["birefringence: B3LYP, of the electrons alone, at long wavelengths; in size", "refractive index: B3LYP, of the electrons alone, at long wavelengths"], "in_general": "Perturbation theory gives the electronic permittivity and, except in most magnets, the Born charges. Where it can't take the ground state's functional, another stands in. Harmonic vibrations give the ions' part. Against measurements, r²SCAN's electronic permittivity was typically 5% off (HSE06's 2%), at worst 31% high or 66% low, and the top frequency 3%. Across 120 crystals, r²SCAN's static permittivity was typically 4% off below 20, and 21% above. Our DFT code gives the electrons' response and force constants. A repeat uses VASP. Our own scripts take slopes where runs give only forces or Berry phases, impose symmetry and sum rules, find the modes, and apply Gonze and Lee's formulas."}, "caution": "Some of these results are doubtful; see the notes after them.", "values": {"electronic_permittivity": 9.83, "static_permittivity": 13.1, "refractive_index": 3.135, "birefringence": 0, "lowest_optical_vibration_at_Γ_in_cm⁻¹": 287, "highest_vibration_at_Γ_without_the_longitudinal_shift_in_cm⁻¹": 287, "highest_vibration_at_Γ_with_the_longitudinal_shift_in_cm⁻¹": 331}, "structure": {"cell": {"a": 5.986}, "sites": [["In", "4a", 0, 0, 0], ["P", "4c", 0.25, 0.25, 0.25]], "relaxed_in": "B3LYP", "starting_structure": "a measured one from the Crystallography Open Database"}, "notes_on_the_results": {"notes": ["Our DFT code calculated the response to a field and the vibrations at Γ by perturbation theory in B3LYP, for the relaxed crystal. The field's k-mesh was a little too coarse. So the response is corrected by two thirds of the change that r²SCAN shows from that mesh to a converged one, since HSE06's electronic permittivity changed by about that share in our tests. Uncorrected, its mean is 9.59.", "Electronic permittivity ε∞, with the ions held: 9.83. Well below the gap and above the vibrations, the mean gives a refractive index of 3.135.", "Born charges in e, as means over directions: In +2.67, P −2.67.", "Static permittivity, with the ions free and the cell held: 13.1. The ions' part comes from the vibration at 287 cm⁻¹, whose kinetic energy is 79% P and 21% In.", "Optical vibrations at Γ, without the longitudinal shift, in cm⁻¹: 287* (×3). Those marked * are infrared-active. With the field that a long polar wave brings, the highest frequency in any direction is 331 cm⁻¹."], "on_the_method": {"caveats": ["Our DFT code calculated the response to a field and the vibrations at Γ by perturbation theory in B3LYP, for the relaxed crystal. The field's k-mesh was a little too coarse. So the response is corrected by two thirds of the change that r²SCAN shows from that mesh to a converged one, since HSE06's electronic permittivity changed by about that share in our tests."]}}, "run_times": {"this_calculation": ["Our DFT code, B3LYP DFPT Γ-point phonons with their ground state (2 atoms, 9×9×9 k-mesh): 1.7 min on 32 vCPUs (AMD EPYC).", "Our DFT code, B3LYP single point (2 atoms, 5×5×5 k-mesh): 3 s on 16 vCPUs (Intel Xeon).", "Our DFT code, B3LYP DFPT permittivity and Born charges with their ground state, 2 runs (2 atoms): 10 s (5×5×5 k-mesh) and 31 s (8×8×8 k-mesh) on 16 vCPUs (Intel Xeon).", "Our DFT code, r²SCAN DFPT permittivity and Born charges with their ground state, 2 runs (2 atoms): 7 s (8×8×8 k-mesh) and 23 s (9×9×9 k-mesh, 12×12×12 non-uniform k-mesh for the field's response in a reduced basis) on 4 vCPUs (AMD EPYC).", "Together these used 67 vCPU-minutes."]}}